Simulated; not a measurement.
{"property": "binding of a point defect to a dislocation", "host": "GaP", "host_structure": "zinc-blende", "dislocation": "perfect 60° dislocation", "burgers_vector": "1/2⟨110⟩, 3.86 Å long", "line": "⟨110⟩", "glide_plane": "{111}", "core": "P core", "form": "glide set, with a 5/7 ring and a single period (rings as seen along the line)", "defect": "As in place of P", "series": ["Substitutes for P, and its vacancy, at the perfect 60° dislocation (P core) in GaP, by defect", "As in place of P at the dislocations of GaP, by dislocation"], "definition": "The defect's energy in the perfect crystal less that at its best place found at the core, each over the same cell without it, so that a positive value means attraction. The defect is defined by the atoms added and removed, and may take any shape. The main value has the Fermi level at the middle of each method's own gap, and on each side the charge that HSE06 makes stable there, among those found. The cores' own bands keep their filling.", "cell": "A periodic cell of 576 atoms, 15.4 Å long along the line, has two straight dislocations of opposite sign. Each lies 19 Å from the nearest other, and the cell was strained to cancel its mean stress, except along the line. They were begun undissociated, and the cell is too small for widely split partials. The two cores are chemically unlike, and can carry opposite charges, which shifts each one's electrostatic potential. One dislocation takes the defect.", "method": "Plane-wave PAW DFT in our DFT code, at 0 K, with no vibrations or spin–orbit coupling. Every run has a cutoff of 330 eV (the middle of its fade, and below the program's default for many elements) and Gaussian smearing of 0.01 eV. r²SCAN relaxed the structures, at its own lattice. The values in HSE06 and a dielectric-dependent r²SCAN hybrid (10.7% exact exchange, which is 1/ε∞ in r²SCAN) are single points on those. Each supercell's energy follows our DFT code's search for lower electronic states, magnetic ones included. The reference is a perfect supercell of 576 atoms with the same length along the line. Forces are under 0.02 eV/Å, at the k-point (¼, ¼, ¼). Charged cells have Kumagai and Oba's correction, with r²SCAN's static permittivity (a mean of 11.4), and the two cells are aligned by the potential at the atoms farthest from the cores. A charge counts only where our own test finds its carriers bound to the defect, and not spread through the cell or along a core. A carrier that only a hybrid's own relaxation would trap is missed.", "search": "At the core the learned potential PET-MAD made 57 relaxations, from unlike sites and from random leaps. At each charge of the main search another learned potential relaxed 37 starts. DFT relaxed 24 structures: the lowest of those and some sites picked for their strain or bonding, and at other charges its own lowest and some with a bond opened. The perfect crystal was searched likewise, with 3 in DFT.", "known_errors": "This kind of calculation missed its small check against measurements. In Si, r²SCAN binds neutral O 44% and neutral B 90% more strongly than measured, and neutral Au 53% more weakly, though measurements average over sites. A weaker check of sites, mostly against images of nitride alloys, passed with 9 of 10: in eight cases in GaN, AlN and diamond (four from one experiment) r²SCAN puts the solute on the observed side of the core, as its size alone would, and in GaN it picks the dislocation that gathers more Al, but not the one that gathers more Mg. Binding energies in other hosts, and the charge levels, are unchecked. In 15 repeats, a cell with 1.8 times the atoms changed r²SCAN's binding by 0.025 eV (3%) on average, and by up to 0.08 eV (20%) for a charged dopant in GaAs. In 5, a longer line changed it by 0.016 eV (1%) on average. In 29 random cases, two searches from different seeds, one twice as wide and neither with exchanges of atoms, gave main values within 0.05 eV in 25. For a vacancy and an interstitial in SiC they differed by 0.6 and 0.7 eV (19 and 66%). In 6 cases the energy at some charge differed by over 0.1 eV, so the other charges and the levels are less sure. On 67 bindings in 14 semiconductors, r²SCAN in VASP differed by 0.024 eV (2%) on average, and at most by 0.18 eV (43%), for Cu in InP. That leaves out five in which VASP ended in another spin state, and those in which it gave no value. In 58 tests of r²SCAN, PBEsol and RPBE on small cells, these settings gave forces within 0.5% of those at 600 eV with the default cores.", "charge": {"at_the_core": 0, "in_the_perfect_crystal": 0}, "binding_energy_eV": {"r²SCAN": 0.19, "HSE06": 0.19, "dielectric-dependent r²SCAN hybrid": 0.19}, "agreement": "All find attraction. They span 0.00 eV, or 0% of their mean size.", "by_charge": {"+2": {"r²SCAN at the core": "4 Ga at 2.45–2.58 Å, 0.0 μB, but not stable while the clean core is neutral, so the core itself may hold these carriers", "r²SCAN in the perfect crystal": "leaves holes in a band"}, "+1": {"r²SCAN at the core": "4 Ga at 2.45–2.58 Å, 1.0 μB, but not stable while the clean core is neutral, so the core itself may hold these carriers", "r²SCAN in the perfect crystal": "not calculated"}, "0": {"r²SCAN at the core": "4 Ga at 2.45–2.58 Å, 0.0 μB", "r²SCAN in the perfect crystal": "4 Ga at 2.42 Å, 0.0 μB", "binding_eV": {"r²SCAN": 0.19, "HSE06": 0.19}}, "−2": {"r²SCAN at the core": "leaves electrons in a band", "r²SCAN in the perfect crystal": "leaves electrons in a band"}}, "charge_levels": {"about": "Transitions between the charges that count, in eV above the perfect crystal's valence edge, so with no shallow, hydrogen-like ones. HSE06 has only the charges that r²SCAN makes stable, or nearly so, in or near its gap, at the core or in the crystal. The core's are given only within the window in which the clean core stays neutral, as judged by the clean array's bands and by opening or forming a bond to trap two carriers, with like trials of one. Here it's narrowed by a deeper trap, which separate runs found by relaxing a guest's charged form without the guest.", "r²SCAN": {"crystal's_gap": 1.85, "in_the_perfect_crystal": "none found", "window": [0.46, 1.11], "at_the_core": "none found", "binding_eV_with_the_Fermi_level_at_the_window's_ends": [0.19, 0.19]}, "HSE06": {"crystal's_gap": 2.23, "in_the_perfect_crystal": "none found", "window": [0.76, 1.51], "at_the_core": "none found", "binding_eV_with_the_Fermi_level_at_the_window's_ends": [0.19, 0.19]}}, "by_place": {"about": "r²SCAN's binding at each unlike place that it relaxed, with the charge 0 there and in the perfect crystal.", "columns": ["x from the core's middle (Å)", "y", "the clean site's volume (% over the crystal's)", "nearest atoms", "binding (eV)"], "rows": [[-1.4, 3.0, 9.1, "4 Ga at 2.45–2.58 Å", 0.19], [2.3, 3.0, 7.0, "4 Ga at 2.44–2.50 Å", 0.15], [0.8, -0.2, 6.5, "1 P + 2 Ga at 2.33–2.42 Å", 0.06], [10.0, 9.5, 0.2, "4 Ga at 2.42–2.43 Å", 0.01, "between the dislocations"], [-1.1, -0.3, -6.0, "1 P + 3 Ga at 2.32–2.44 Å", -0.09], [-0.8, -3.5, -7.8, "4 Ga at 2.35–2.42 Å", -0.2], [1.0, -0.6, 6.5, "1 P + 2 Ga at 2.26–2.38 Å", -0.7]]}, "structures_in_r²SCAN": {"about": "Of the main states. Atoms are given in Å from the guest, with z along the line, and at the core y normal to {111}. The crystal's nearest neighbours are 2.36 Å apart. A Löwdin charge depends on its basis, and suits only a comparison of the two places.", "clean_core": {"period_ang": 3.86, "in_7.71_ang_of_line": {"rings_of_3_4_5_or_7_atoms": {"5": 2, "7": 6}, "atoms_without_their_four_usual_neighbours": {"P bonded to 2 Ga and 1 P": 2, "P bonded to 3 Ga and 1 P": 2}}, "shortest_and_longest_bonds_ang": {"Ga–P": [2.29, 2.52], "P–P": [2.21, 2.21]}, "least_and_greatest_bond_angle_deg": [85, 137]}, "at_the_core": {"ang_from_the_core's_middle": 3.3, "side": "away from the extra half-plane (stretched)", "clean_site's_Voronoi_volume_percent_over_the_crystal's": 9.1, "clean_site's_neighbours": {"Ga": 4}, "electron's_potential_energy_at_the_clean_site_over_the_far_atoms'_eV": -0.12, "nearest_atoms": "4 Ga at 2.45–2.58 Å", "ang_off_its_site": 0.02, "host_atoms_that_moved_over_0.3_bonds": 0, "Lowdin_charge_e": -0.06, "moment_added_to_the_cell_muB": 0.0, "atoms": ["As 0.00 0.00 0.00", "Ga -1.17 0.87 1.97", "Ga -1.17 0.87 -1.98", "Ga -0.67 -2.39 -0.07", "Ga 2.47 0.72 0.13", "P 0.25 -3.34 1.90", "P -0.02 0.01 -3.87", "P -0.02 0.01 3.87", "P 0.26 -3.35 -1.97", "P -1.05 3.26 -1.92", "P -1.05 3.26 1.95", "P 2.38 3.16 0.11", "P -3.51 0.13 1.90", "P 2.15 -3.28 -0.84", "P -3.51 0.13 -1.97", "P 3.68 -0.01 -1.77", "P 3.68 -0.01 2.11"]}, "in_the_perfect_crystal": {"nearest_atoms": "4 Ga at 2.42 Å", "ang_off_its_site": 0.0, "host_atoms_that_moved_over_0.3_bonds": 0, "Lowdin_charge_e": -0.06, "moment_added_to_the_cell_muB": 0.0, "relaxation_volume_from_the_cell's_pressure_ang3": 4.7, "atoms": ["As 0.00 0.00 0.00", "Ga -1.14 0.81 -1.98", "Ga -1.14 0.81 1.98", "Ga 0.00 -2.42 0.00", "Ga 2.29 0.81 0.00", "P 0.00 0.00 3.87", "P 0.00 0.00 -3.87", "P 1.12 -3.16 1.94", "P 3.36 0.00 1.94", "P 1.12 -3.16 -1.94", "P 2.24 3.16 0.00", "P -2.24 -3.16 0.00", "P -1.12 3.16 1.94", "P -1.12 3.16 -1.94", "P -3.36 0.00 -1.94", "P -3.36 0.00 1.94", "P 3.36 0.00 -1.94"]}}, "run_times": ["r²SCAN relaxation of the host alone in the dipole's cell, with a search for lower electronic states, in our DFT code (576 atoms): 45 s on one H100.", "a search of a defect's sites and shapes, with the learned potential PET-MAD, 2 runs (576 atoms): 169 to 253 s each on 16 vCPUs (AMD EPYC, AMD EPYC 9755).", "r²SCAN relaxation of the defect in the dipole's cell, with a search for lower electronic states, in our DFT code, 24 runs (576 atoms): 45 to 213 s each on one H100.", "relaxations with a learned potential, and not DFT, 7 runs (576 atoms): 3 to 11 s each on one shared H100.", "r²SCAN relaxation of the host after the guest has left, in the dipole's cell, with a search for lower electronic states, in our DFT code, 6 runs (576 atoms): 43 to 75 s each on one H100.", "HSE06 single point of the defect in the dipole's cell, with a search for lower electronic states, in our DFT code, 2 runs (576 atoms): 108 to 111 s each on one H100.", "HSE06 single point of the host alone in the dipole's cell, with a search for lower electronic states, in our DFT code (576 atoms): 85 s on one H100.", "r²SCAN relaxation of carriers that the clean core traps, in the dipole's cell, with a search for lower electronic states, in our DFT code, 8 runs (576 atoms): 46 to 149 s each on one H100.", "HSE06 single point of carriers that the clean core traps, in the dipole's cell, with a search for lower electronic states, in our DFT code, 2 runs (576 atoms): 87 to 97 s each on one H100.", "dielectric-dependent r²SCAN hybrid single point of the defect in the dipole's cell, with a search for lower electronic states, in our DFT code (576 atoms): 137 s on one H100.", "dielectric-dependent r²SCAN hybrid single point of the host alone in the dipole's cell, with a search for lower electronic states, in our DFT code (576 atoms): 116 s on one H100.", "r²SCAN relaxation of the host alone in the perfect supercell, with a search for lower electronic states, in our DFT code (576 atoms): 35 s on one H200.", "r²SCAN relaxation of the defect in the perfect supercell, with a search for lower electronic states, in our DFT code (576 atoms): 50 s on one H100.", "r²SCAN relaxation of the defect in the perfect supercell, with a search for lower electronic states, in our DFT code, 2 runs (576 atoms): 55 to 65 s each on one H200.", "HSE06 single point of the defect in the perfect supercell, with a search for lower electronic states, in our DFT code (576 atoms): 106 s on one H200.", "HSE06 single point of the host alone in the perfect supercell, with a search for lower electronic states, in our DFT code (576 atoms): 79 s on one H200.", "dielectric-dependent r²SCAN hybrid single point of the defect in the perfect supercell, with a search for lower electronic states, in our DFT code (576 atoms): 137 s on one H100.", "dielectric-dependent r²SCAN hybrid single point of the host alone in the perfect supercell, with a search for lower electronic states, in our DFT code (576 atoms): 112 s on one H200."]}